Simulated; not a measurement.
{"formula": "Y2Fe17C2", "space_group": "C2/m", "property": "magnetic ground state among collinear orders", "method": {"name": "r²SCAN", "program": "dft", "known_error": "On metals of V to Ni other than oxides and halides in our tests, it told rightly whether a magnet has a net moment or is an antiferromagnet in 82 of 96, made strong magnets' net moments 14% too large on average, and gave moments to 13 of 22 that have no magnetic order. Its competing phases and elements may have used any of our builds. Put on one zero, their energies agreed within 0.13 meV per atom in nine of ten, but about one magnetic run in fifty ended in another state."}, "notes": ["The moments are spins alone, and a site's is that within a sphere whose radius is about 0.4 of its atom's shortest bond.", "A label such as Fe1 counts that element's sites, in the structure's order.", "The polarisation is averaged over about 0.1 eV.", "Moments that are too large can reverse the polarisation's sign, as they do in iron.", "r²SCAN puts the magnetic metals Cr, Fe and Co too low in energy beside many of their compounds, so one that has been made can seem unstable, most of all where that element is among its competing phases.", "In our tests r²SCAN made most magnetic metals' net moments too large, a few by over half. A weak moment can be several times too large, and even a large one may not be real."], "caution": "Some of these results are doubtful; see the notes after them.", "values": {"magnetic_order": "ferromagnetic", "kind_of_order_is_decided_in_this_method": true, "net_moment_μB_per_formula_unit": 41.94, "magnetisation_T": 1.81, "site_moments_μB": {"Y": -0.17, "Fe1": 2.83, "Fe2": 2.73, "Fe3": 2.88, "Fe4": 2.96, "Fe5": 2.92, "Fe6": 2.43, "Fe7": 2.29, "C": -0.15}, "spin_polarisation_at_fermi_level_percent": 19, "list_of_orders": [{"order": "parallel spins", "energy_meV_per_magnetic_atom": 0}, {"order": "spins opposed in none of the Fe4–Fe4 pairs at 2.40 Å, none of the Fe2–Fe7 pairs at 2.43 Å, half of the Fe1–Fe7 pairs at 2.45 Å, none of the Fe2–Fe3 pairs at 2.45 Å and none of the Fe2–Fe5 pairs at 2.48 Å", "energy_meV_per_magnetic_atom": 63}, {"order": "spins opposed in all of the Fe4–Fe4 pairs at 2.40 Å, none of the Fe2–Fe7 pairs at 2.43 Å, none of the Fe1–Fe7 pairs at 2.45 Å, none of the Fe2–Fe3 pairs at 2.45 Å and none of the Fe2–Fe5 pairs at 2.48 Å", "energy_meV_per_magnetic_atom": 86}]}, "structure": {"cell": {"a": 9.693, "b": 8.642, "c": 6.513, "beta": 98.36}, "sites": [["Y", "4i", 0.343, 0, 0.1611], ["Fe", "2a", 0, 0, 0], ["Fe", "4f", 0.25, 0.25, 0.5], ["Fe", "4h", 0, 0.292, 0.5], ["Fe", "4i", 0.0968, 0, 0.4047], ["Fe", "4i", 0.3445, 0, 0.6462], ["Fe", "8j", 0.0973, 0.2457, 0.1581], ["Fe", "8j", 0.1415, 0.1429, 0.782], ["C", "4e", 0.25, 0.25, 0]], "relaxed_in": "r²SCAN", "starting_structure": "a calculated one from the Materials Project"}, "ground_state": {"method": "r²SCAN", "program": "dft", "energy_above_hull_meV_per_atom": 50}, "notes_on_the_results": {"notes": ["By their coarse meshes of k-points, the list's energies can be several meV off.", "This is the lowest state found from 42 collinear starts. The list's distances and energies, per Fe, are from rougher runs with fewer k-points, on the structure relaxed from parallel spins. With the two compared states relaxed and with the full k-points, the best other state lies 57 meV per Fe higher. The list leaves out further states, from +87 up."]}}